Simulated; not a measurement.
{"formula": "Sr2ZnTeO6", "space_group": "C2/m", "property": "relaxed structure and formation energy", "method": {"name": "r²SCAN", "program": "dft", "known_error": "On oxides and halides in our tests, it missed measured formation enthalpies by 0.07 eV per atom and volumes by 1% on average. Its competing phases and elements may have used any of our builds. Put on one zero, their energies agreed within 0.13 meV per atom in nine of ten, but about one magnetic run in fifty ended in another state."}, "notes": ["A learned potential took the relaxation's first steps, and DFT finished it. No distortion of lower symmetry was looked for, except any that an order of spins or orbitals brings, so the crystal may be unstable against one.", "The values with spin–orbit coupling rest on a further run, with no atom moved. All the others leave it out.", "The hull is built from a list of measured and predicted phases of these elements, in the same method. Most of those were relaxed by a learned potential and then loosely by DFT, which in a few left the potential's cell as it was.", "A label such as O1 counts that element's sites, in the structure's order.", "Our list of phases has no other structure of this formula, so none was compared.", "The gap of an oxide of Zn, Cd, In or tetravalent Sn in r²SCAN is often half the real one."], "structure": {"cell": {"a": 9.711, "b": 5.612, "c": 5.671, "beta": 125.55}, "sites": [["Sr", "4i", 0.2501, 0, 0.7473], ["Zn", "2a", 0, 0, 0], ["Te", "2d", 0, 0.5, 0.5], ["O", "4i", 0.2598, 0, 0.2032], ["O", "8j", 0.03, 0.2588, 0.292]], "relaxed_in": "r²SCAN", "before_relaxation": {"source": "a calculated one from the Open Quantum Materials Database", "space_group": "C2/m", "cell": {"a": 9.73, "b": 5.611, "c": 5.69, "beta": 125.55}, "sites": [["Sr", "4i", 0.2505, 0, 0.7468], ["Zn", "2a", 0, 0, 0], ["Te", "2d", 0, 0.5, 0.5], ["O", "4i", 0.2589, 0, 0.1948], ["O", "8j", 0.0342, 0.2574, 0.2955]]}}, "values": {"formation_energy_eV_per_atom": -2.231, "energy_above_hull_meV_per_atom": 6, "cohesive_energy_eV_per_atom": 4.67, "band_gap_eV": 2.42, "gap_is_direct": true, "least_direct_gap_eV": 2.42, "density_g_per_cm3": 6.13, "volume_Å3_per_atom": 12.57, "magnetic_order": "none", "formation_energy_with_spin_orbit_eV_per_atom": -2.224, "band_gap_with_spin_orbit_eV": 2.42, "least_direct_gap_with_spin_orbit_eV": 2.42, "dimensions_of_bonding": 3, "is_polar": false, "nearest_neighbours_Å": {"Te–O": 1.93, "Zn–O": 2.08, "Sr–O": 2.53}, "neighbours": {"Sr": "12 O at 2.53 to 3.14 Å [SrO₁₂ cuboctahedron]", "Zn": "6 O (2 at 2.08 and 4 at 2.09 Å) [ZnO₆ octahedron]", "Te": "6 O at 1.93 Å [TeO₆ octahedron]", "O1": "1 Te at 1.93 Å, 1 Zn at 2.08 Å (Te–O–Zn 162°) and 4 Sr (1 at 2.53, 2 at 2.83 and 1 at 3.14 Å)", "O2": "1 Te at 1.93 Å, 1 Zn at 2.09 Å (Te–O–Zn 166°) and 4 Sr (2 at 2.63 to 2.65 and 2 at 2.97 to 3.00 Å)"}, "shortest_distances_of_other_pairs_Å": {"Sr–Zn": 3.43, "Sr–Te": 3.43, "Sr–Sr": 3.95}, "lowest_mixture_of_other_formulas": [{"formula": "Sr3Zn3Te2O12", "space_group": "Ia-3d", "share_of_atoms": 0.667, "formation_energy_eV_per_atom": -2.076, "structure_is_by_analogy": true}, {"formula": "Sr3TeO6", "space_group": "P-1", "share_of_atoms": 0.333, "formation_energy_eV_per_atom": -2.558, "structure_is_from": "the Materials Project"}], "energy_above_that_mixture_meV_per_atom": 6}, "measured": ["Measured: band gap 4.14 eV (powder, 298 K, diffuse reflectance)."], "notes_on_the_results": {"notes": ["Through its 12 O, Sr shares faces with 6 Sr, 4 Zn and 4 Te, and corners with 12 Sr. Through its 6 O, Zn shares faces with 8 Sr, and corners with 6 Te. Through its 6 O, Te shares faces with 8 Sr, and corners with 6 Zn.", "The formation energy is relative to fcc Sr (ferromagnetic in r²SCAN, unlike the real metal; the moments lower that metal by about 8 meV per Sr atom), hcp Zn, trigonal Te and O₂ molecules.", "The relaxed crystal is itself among the listed phases, one from OQMD.", "No moments survive from a start with parallel spins.", "The band gap is direct, at Γ."]}, "run_times": {"relaxation_and_ground_state": ["r²SCAN single point, 3 runs (10 atoms): from 7 s (48 k-points) to 15 s (300 k-points) on 4 vCPUs, summing to 36 s.", "r²SCAN relaxation (10 atoms, 4×4×4 k-mesh, 5 steps): 30 s on 4 vCPUs (AMD EPYC 7R43).", "r²SCAN single point with band energies, 2 runs (10 atoms, 4×4×4 k-mesh): 7 s (bands at 13 k-points) and 12 s (bands at 142 k-points) on 4 vCPUs (Intel Xeon 6975P-C).", "r²SCAN+SOC single point with band energies (10 atoms, 48 k-points, bands at 9 k-points): 10 s on 4 vCPUs (Intel Xeon 6975P-C).", "Together these used 6.3 vCPU-minutes."]}}